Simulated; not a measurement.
{"formula": "NbRuSb", "space_group": "F-43m", "property": "surface energy and band edges", "of": {"face": "(1 1 1)", "terminations": ["Sb, with Ru at 0.89 Å beneath it as cut", "Nb, with Ru at 0.89 Å beneath it as cut"]}, "method": {"name": "r²SCAN on a slab, with HSE06 for the band edges that are marked so", "program": "dft", "known_error": "In our tests on ten faces, ionisation energies were on average 0.4 eV off in HSE06 and 0.8 in r²SCAN, and up to 1.1 and 1.7 too low (MgO), and seven faces' affinities 0.3 and 0.4 eV off on average, and up to 0.9 and 1.2; the surface energy is untested."}, "notes": ["The band edges given are the crystal's own.", "The surface stress is rough: in our test on one face of a metal, it went from 0.8 to 1.9 N/m with the mesh and the thickness.", "The cut breaks 18.2 Nb–Sb (3.08 Å), 6.1 Nb–Ru (2.67 Å) and 6.1 Ru–Sb (2.67 Å) bonds per nm², for the two new faces together.", "The slab's two sides differ, so its energy and stress are their means, and any pair of numbers is in the order of the terminations.", "The slab is bare and stoichiometric. A learned potential (PET-OMat) chose its cut and starting positions, from which r²SCAN relaxed it, with its middle held. A reconstruction may have been missed.", "The values leave out spin–orbit coupling."], "caution": "Some of these results are doubtful; see the notes after them.", "structure": {"cell": {"a": 6.162}, "sites": [["Nb", "4a", 0, 0, 0], ["Ru", "4c", 0.25, 0.25, 0.25], ["Sb", "4b", 0.5, 0.5, 0.5]], "relaxed_in": "r²SCAN", "starting_structure": "a calculated one from the Materials Project", "slab": {"atoms": 18, "thickness_A": 21.3, "surface_cell": {"a": 4.36, "b": 4.36, "gamma": 120.0}}}, "values": {"mean_surface_energy_J_per_m2": 1.98, "ionisation_energy_eV": [5.0, 3.67], "electron_affinity_eV": [4.43, 3.1], "ionisation_energy_hse06_eV": [5.09, 3.97], "electron_affinity_hse06_eV": [4.08, 2.95], "work_function_eV": [4.73, 3.4], "mean_tensile_surface_stress_averaged_over_directions_N_per_m": 0.8, "outer_atoms_move_out_from_slab_middle_A": [{"Sb": -0.14}, {"Nb": -0.14}]}, "ground_state": {"method": "r²SCAN", "program": "dft", "energy_above_hull_meV_per_atom": 0, "magnetic_order": "none"}, "notes_on_the_results": {"notes": ["The slab has no gap, because its faces have states of their own or charge passes between them. Moments or a larger reconstruction could open a gap and lower the energy.", "The band edges in HSE06 rest on its gap for the crystal, of 1.02 eV. In our tests on eight semiconductors of Ru or Ir, HSE06's gaps were 0.3 eV wider than measured on average, and r²SCAN's were the nearer in six.", "HSE06 was run on a mesh that is coarse for a slab with no gap, so its band edges are less sure.", "The remaining notes are on the crystal's structure and ground state.", "Without spin–orbit coupling, a narrow gap in r²SCAN of a compound of Sb, Te, Hg or Tl can be too wide as well as too narrow."]}, "run_times": {"this_property": ["The learned potential PET-OMat, first guess at the structure, which DFT may not use (3 atoms): 9 s on 4 vCPUs (AMD EPYC).", "The learned potential PET-OMat, screening and relaxations of candidate slabs, 3 runs (at most 128 atoms): from 24 s (1 face) to 72 s (7 faces) on 16 vCPUs (Intel Xeon), summing to 2.0 min.", "r²SCAN relaxation in a fixed cell, 7 runs (cell with vacuum): from 15 s (15 atoms, 36 k-points, 5 steps) to 56 s (42 atoms, 36 k-points, 2 steps) on 16 vCPUs (AMD EPYC), summing to 3.5 min.", "r²SCAN relaxation in a fixed cell, 4 runs (cell with vacuum): from 18 s (12 atoms, 81 k-points, 4 steps) to 5.9 min (30 atoms, 54 k-points, 5 steps) on 4 vCPUs, summing to 7.0 min.", "r²SCAN relaxation in a fixed cell (30 atoms, 36 k-points, cell with vacuum, 5 steps): 4 s on one H100 GPU.", "r²SCAN single point, 17 runs: from 9 s (3 atoms, 490 k-points) to 3.0 min (21 atoms, 117 k-points, cell with vacuum) on 4 vCPUs, summing to 16 min.", "r²SCAN single point, 5 runs (cell with vacuum): from 25 s (15 atoms, 169 k-points) to 73 s (30 atoms, 117 k-points) on 16 vCPUs (AMD EPYC), summing to 3.9 min.", "r²SCAN single point with band energies (30 atoms, 117 k-points, bands at 26 k-points, cell with vacuum): 6 s on one H100 GPU.", "r²SCAN single point with band energies, 2 runs (3 atoms, bands at 1 k-point): 3 s (7×7×7 k-mesh) and 7 s (6×6×6 k-mesh) on 4 vCPUs.", "HSE06 single point with band energies (3 atoms, 6×6×6 k-mesh, bands at 3 k-points): 16 s on 16 vCPUs (Intel Xeon).", "HSE06 single point, 4 runs (cell with vacuum): from 67 s (12 atoms, 25 k-points) to 33 min (30 atoms, 16 k-points) on 16 vCPUs (AMD EPYC), summing to 44 min.", "Together these used 16 vCPU-hours and 10 s of an H100.", "These runs were for 4 cuts of its faces together."]}}